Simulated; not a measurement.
{"formula": "Al2SbAs", "space_group": "I-42d", "property": "thermal expansion", "method": {"name": "the quasi-harmonic approximation to first order (Grüneisen's relation), by finite displacements in r²SCAN+rVV10", "program": "The DFT code for the forces and stresses, with our own scripts for the phonons and their sums", "known_error": "In our test of r²SCAN on 31 insulators without moments, mostly simple and all bonded in three dimensions, the mean coefficient near 300 K was typically 9% from the measured one, and nine in ten were within 20%, while the seven whose axes were compared, all uniaxial, were typically 1 × 10⁻⁶/K off along an axis and 4 at worst, which a crystal that expands more may exceed."}, "notes": ["The phonons are frozen waves at 3 special wavevectors, in supercells of up to 32 atoms, with the crystal pulled and pushed by up to 0.8%.", "The modes and the stiffness are kept as at 0 K, so above 300 K a real crystal's coefficient usually rises further than these do.", "The full quasi-harmonic approximation, which lets the crystal soften as it swells and here, as a simplification, takes each frequency as a straight line in the strain, tends to overshoot in insulators.", "The listed modes are at the volume of 0 K, and their Grüneisen parameters are for pressure from all sides. A single mode's is less sure than a group's, above all at a low frequency.", "Left out are defects, melting and other changes of phase, and any anharmonicity beyond the modes' shift with strain.", "A mean coefficient is over the directions, and at one temperature unless a range is named. The bulk moduli are Reuss's bound. Those at 0 and 300 K are the static lattice's at those temperatures' volumes, so they have only the softening that comes from swelling. The modes are grouped by frequency, and their Grüneisen parameters are weighted by heat capacity. Those, the thermal pressures and any compliances are at the volume of 0 K with zero-point motion, and the mean coefficient is the thermal pressure over three times the modulus there.", "Wavevectors q are in the reciprocal axes of the conventional cell.", "The values leave out spin–orbit coupling.", "The remaining notes are on the crystal's structure and ground state.", "The gap in r²SCAN+rVV10 is typically 20 to 30% too narrow, by our tests.", "With spin–orbit coupling a gap in r²SCAN+rVV10 is usually too narrow, so it needn't be nearer the real one than the gap without."], "values": {"mean_linear_expansion_at_300_K_1e-6_per_K": 4.5, "expansion_by_axis_at_300_K_1e-6_per_K": {"a": 4.7, "b": 4.7, "c": 4.2}, "thermal_pressure_by_axis_at_300_K_MPa_per_K": {"a": 0.9, "b": 0.9, "c": 0.87}, "compliances_at_0_K_per_TPa": {"S11 + S12": 9.91, "S13": -4.84, "S33": 14.8}, "mean_linear_expansion_by_temperature_1e-6_per_K": {"100 K": 0.9, "200 K": 3.5, "300 K": 4.5, "400 K": 5.0, "500 K": 5.2, "700 K": 5.4, "1000 K": 5.5, "1300 K": 5.5}, "mean_linear_expansion_from_300_to_1000_K_1e-6_per_K": 5.2, "fully_quasi_harmonic_expansion_at_300_K_1e-6_per_K": 4.6, "mean_gruneisen_parameter_at_300_K": 0.62, "mean_frequency_by_third_of_the_modes_cm-1": {"lowest": 85, "middle": 234, "highest": 336}, "gruneisen_parameter_by_third_of_the_modes": {"lowest": -0.4, "middle": 1.1, "highest": 1.4}, "part_of_mean_expansion_by_third_of_the_modes_1e-6_per_K": {"lowest": -1.1, "middle": 2.7, "highest": 3.0}, "thermal_pressure_at_300_K_MPa_per_K": 0.89, "zero_point_swelling_percent_of_volume": 0.41, "volume_at_300_K_Å3_per_atom": 25.92, "density_at_300_K_g_per_cm3": 4.02, "static_bulk_modulus_GPa": 66, "bulk_modulus_at_0_K_GPa": 65, "bulk_modulus_at_300_K_GPa": 65, "heat_capacity_at_constant_pressure_at_300_K_J_per_K_mol_atoms": 22.4, "specific_heat_at_300_K_J_per_g_K": 0.358, "calculated_wavevectors": [{"at": "q = (1/4, 0, 1/4)", "percent_of_zone": 25.0, "modes_as_cm-1_and_gruneisen_parameter": [[42, -0.1], [51, 0.1], [76, 0.7], [88, -0.5], [92, -0.6], [97, -0.6], [103, -0.6], [112, -0.4], [122, -0.3], [166, 1.1], [170, 1.13], [182, 1.02], [298, 1.42], [298, 1.37], [309, 1.32], [315, 1.38], [318, 1.55], [320, 1.67], [328, 1.1], [330, 1.22], [335, 1.42], [341, 1.48], [350, 1.21], [365, 1.1]]}, {"at": "q = (1/4, 0, 3/4)", "percent_of_zone": 25.0, "modes_as_cm-1_and_gruneisen_parameter": [[59, -0.4], [75, -0.2], [81, -0.7], [85, -0.7], [86, -0.6], [91, -0.7], [98, -0.6], [110, -0.4], [122, 0.8], [156, 0.9], [172, 1.09], [179, 1.14], [298, 1.37], [299, 1.37], [306, 1.46], [308, 1.47], [318, 1.49], [321, 1.48], [330, 1.59], [331, 1.47], [342, 1.13], [349, 1.09], [358, 1.2], [363, 1.11]]}, {"at": "q = (1/2, 1/4, 1/4)", "percent_of_zone": 50.0, "modes_as_cm-1_and_gruneisen_parameter": [[66, -0.8], [70, -0.6], [75, -0.7], [78, -0.4], [86, -0.1], [90, -0.5], [100, -0.3], [116, -0.2], [141, 0.9], [162, 0.9], [172, 0.93], [179, 0.93], [304, 1.33], [307, 1.22], [309, 1.27], [312, 1.17], [320, 1.41], [324, 1.42], [327, 1.36], [333, 1.47], [335, 1.6], [340, 1.36], [348, 1.26], [353, 1.19]]}]}, "structure": {"cell": {"a": 5.914, "c": 11.784}, "sites": [["Al", "8d", 0.2763, 0.25, 0.125], ["Sb", "4a", 0, 0, 0], ["As", "4b", 0, 0, 0.5]], "relaxed_in": "r²SCAN+rVV10", "starting_structure": "a calculated one from the Alexandria database"}, "ground_state": {"method": "r²SCAN+rVV10", "program": "dft", "energy_above_hull_meV_per_atom": 18, "magnetic_order": "none"}, "notes_on_the_results": {"notes": ["As a check, another set that samples the zone more coarsely (3 special wavevectors, in supercells of up to 32 atoms) gives a mean coefficient of 4.4 × 10⁻⁶/K and a mean Grüneisen parameter of 0.61, both at 300 K. Along an axis the two sets' coefficients differ by up to 0.7 × 10⁻⁶/K. Both sets were chosen by the learned potentials PET-OMAD and PET-MAD, which give 4.2 and 4.5 × 10⁻⁶/K for the mean coefficient at 300 K, on structures that the potentials relaxed and DFT didn't.", "In the coarser set of wavevectors, the Grüneisen parameters of the groups of modes differ by up to 0.04, and their mean frequencies by up to 1%.", "Modes with a negative Grüneisen parameter, which stiffen as the crystal swells, take 1.2 × 10⁻⁶/K from the mean coefficient, which is 21% of what the rest adds. In the coarser set that share is 23%. They lie at 85 cm⁻¹ on average, with 53% of their kinetic energy on Sb.", "In DFT the crystal has no imaginary mode at the wavevectors that were calculated for these numbers, near the volume that zero-point motion gives it. It is stable throughout the zone in the learned potentials PET-OMAD, PET-MAD and PET-OMat, on structures that the potentials relaxed and DFT didn't.", "A separate calculation of its harmonic spectrum, by frozen waves, found no imaginary mode at its own wavevectors."]}, "run_times": {"this_property": ["The learned potential PET-OMAD, relaxation, and quasi-harmonic phonons in supercells (8-atom unit cell): 2.0 min on 4 vCPUs (Intel Xeon).", "The learned potential PET-MAD, relaxation, and quasi-harmonic phonons in supercells (8-atom unit cell): 2.6 min on 4 vCPUs (Intel Xeon).", "The learned potential PET-OMat, relaxation, and quasi-harmonic phonons in supercells (8-atom unit cell): 2.0 min on 4 vCPUs (Intel Xeon).", "r²SCAN+rVV10 single point, 12 runs (8 atoms, 147 k-points): 10 to 26 s each on 4 vCPUs (Intel Xeon), summing to 3.2 min.", "r²SCAN+rVV10 single point, 248 runs (32 atoms): from 18 s (30 k-points) to 74 s (36 k-points) on 16 vCPUs (Intel Xeon), summing to 2.8 h.", "Together these used 45 vCPU-hours."]}}